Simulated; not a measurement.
{"material": "amorphous Hf₄₆Ti₃₀La₂₄ oxide", "family": "amorphous high-κ oxides", "design": {"base": "Hf", "second": "Ti", "second_percent": 30, "third": "La", "third_percent": 24, "fourth": null, "fourth_percent": 0, "nitrogen": 0}, "nominal_atomic_percent": {"Hf": 15.97, "La": 8.33, "O": 65.28, "Ti": 10.42}, "method": "One cell of this glass, which learned potentials quenched from the melt and DFT then relaxed. One cell's values scatter about the glass's. Springs kept the hot anions from pairing. So fast a quench leaves more disorder than a real glass has, and the composition may really crystallise or unmix. VASP then calculated the cells in r²SCAN+rVV10 at one k-point, without spin. A cell counts as relaxed if no force is over 0.15 eV/Å. A learned potential proposes how the ions follow a strain or a field, and directions in which it slides are pinned. That can leave one cell's modulus a fifth too high. The moduli are Voigt's averages, an upper bound. Neighbours are counted within 1.32 times the cation's usual distance to its three nearest anions, and their means are over the cations. The mean bond length averages each kind of bond's median. The formation energy is from the elements' crystals and molecules, whose runs had their own cutoff and k-meshes, with no correction. The electrons' responses are plain r²SCAN's. The spectrum is of independent electrons on a finer mesh, with the empty bands raised by HSE06's shift. Tauc's line is fitted where α is 30,000 to 200,000 per cm, and no gap is given where it ends well below the cells' lowest transitions. The index is at 633 nm, from ε∞ in a finite field, with that spectrum's dispersion.", "check_against_measurements": {"summary": "Against measurements on dense films and bulk glasses of oxides and oxynitrides, this method's mean error, and its root-mean-square error in a change, were: density 1% low and 5% (45 cases); Young's modulus 18% low and 21% (29 cases); index 1% high and 3% (34 cases); dielectric constant κ 3% low and 37% (76 cases); Tauc gap 13% low and 23% (31 cases, and 1 with no value). Over amorphous materials of all sorts, they were 1% high and 2% for 50 bond lengths, and 1% high and 13% for 53 coordination numbers. No formation energy or thermal conductivity was compared.", "properties": {"density": {"bar": "met", "least_change_taken_as_resolved": "12%"}, "Young's modulus": {"bar": "missed, with an error in a change of 21% (23% among films), against a bar of 11% and 64% for predicting no change", "least_change_taken_as_resolved": "26%"}, "refractive index": {"bar": "missed, with an error in a change of 4.1% among films, against a bar of 3.5% and 19% for predicting no change", "least_change_taken_as_resolved": "7%"}, "dielectric constant κ": {"bar": "missed, with an error in a change of 37% (45% among films), against a bar of 15% and 90% for predicting no change", "least_change_taken_as_resolved": "57%"}, "Tauc gap": {"bar": "missed, with an error in a change of 23%, against a bar of 9% and 39% for predicting no change", "least_change_taken_as_resolved": "26%"}, "mean bond length": {"bar": "missed, with an error in a change of 2.7% among films, against a bar of 2% and 22% for predicting no change", "least_change_taken_as_resolved": "4%"}, "mean coordination number": {"bar": "missed, with an error in a change of 13% (15% among films), against a bar of 10% and 69% for predicting no change", "least_change_taken_as_resolved": "17%"}}}, "atoms_in_the_cell": {"Hf": 16, "La": 8, "O": 66, "Ti": 11}, "density_g_per_cm3": 7.121, "youngs_modulus_gpa": 129.582, "mean_coordination": 6.429, "mean_bond_length_angstrom": 2.167, "formation_energy_ev_per_atom": -3.645, "static_dielectric_constant": 22.831, "refractive_index": 2.162, "tauc_gap_ev": 4.291, "bulk_modulus_gpa": 118.238, "shear_modulus_gpa": 49.183, "electronic_dielectric_constant": 4.501, "hse06_gap_between_levels_at_gamma_ev": 4.18, "failures": [], "structure_from_the_learned_potential": {"cubic_cell_side_angstrom": 10.923, "positions_angstrom": {"Hf": [[9.622, 7.892, 4.048], [5.301, 10.825, 1.348], [2.419, 8.377, 7.363], [2.748, 2.269, 0.49], [0.473, 5.083, 10.745], [6.66, 5.21, 6.432], [1.348, 3.827, 3.194], [2.999, 4.872, 5.809], [1.797, 3.512, 8.53], [9.233, 4.851, 3.295], [0.992, 0.46, 9.297], [9.857, 2.585, 0.898], [6.959, 1.372, 6.101], [7.789, 10.745, 3.258], [4.538, 4.952, 9.572], [6.434, 2.782, 0.401]], "La": [[9.526, 10.121, 6.635], [8.146, 10.599, 10.107], [4.256, 5.573, 2.414], [5.565, 8.605, 4.721], [10.585, 6.237, 7.003], [4.458, 0.122, 8.569], [3.793, 1.007, 4.503], [9.001, 3.018, 8.376]], "O": [[1.188, 0.7, 4.459], [3.131, 9.575, 4.521], [2.319, 10.12, 8.457], [9.894, 10.156, 4.116], [0.343, 1.961, 8.087], [7.365, 6.994, 0.113], [0.952, 7.567, 8.541], [4.921, 5.254, 5.364], [0.96, 9.185, 6.106], [2.72, 1.824, 9.35], [8.042, 0.826, 7.822], [10.492, 3.241, 4.145], [8.37, 3.42, 2.047], [1.192, 3.928, 6.575], [0.732, 3.012, 10.711], [2.47, 2.965, 4.685], [0.126, 4.713, 8.767], [5.622, 10.447, 3.321], [5.736, 5.903, 8.205], [5.809, 3.811, 2.118], [2.251, 6.581, 6.429], [4.502, 9.44, 0.138], [1.749, 0.443, 0.241], [1.509, 10.004, 2.35], [10.284, 0.83, 10.669], [3.851, 1.198, 1.801], [10.788, 4.478, 1.823], [9.301, 4.626, 10.569], [3.813, 7.622, 8.93], [4.51, 3.183, 10.65], [9.323, 7.969, 5.978], [5.8, 7.355, 2.583], [10.427, 9.87, 8.968], [8.761, 6.655, 2.513], [0.632, 8.031, 3.476], [9.444, 7.254, 9.463], [10.2, 5.953, 4.629], [3.582, 4.205, 7.771], [8.205, 1.663, 4.253], [7.239, 9.706, 1.265], [7.813, 8.688, 3.49], [5.73, 2.354, 4.605], [2.49, 1.29, 6.705], [2.408, 4.869, 10.0], [4.408, 8.848, 6.854], [7.387, 10.426, 5.332], [2.916, 7.51, 1.751], [1.841, 8.669, 10.729], [2.346, 5.399, 3.899], [6.747, 1.388, 2.036], [6.668, 4.444, 10.104], [0.583, 1.876, 2.218], [7.551, 4.537, 4.421], [9.421, 0.767, 2.15], [10.216, 1.353, 5.864], [8.361, 5.364, 7.899], [7.109, 3.27, 6.92], [0.324, 6.903, 0.58], [6.606, 7.321, 6.374], [6.444, 9.171, 8.743], [8.24, 2.174, 10.513], [5.908, 0.865, 10.527], [2.649, 3.858, 1.714], [10.429, 9.303, 0.782], [4.488, 6.27, 0.136], [5.185, 0.715, 6.556]], "Ti": [[1.265, 8.187, 1.653], [5.591, 7.851, 7.919], [1.379, 9.681, 4.349], [10.872, 8.25, 9.93], [0.254, 10.911, 1.327], [3.551, 7.952, 10.788], [10.279, 1.336, 3.928], [6.878, 2.977, 3.379], [1.107, 2.051, 6.031], [8.097, 5.796, 9.828], [7.319, 7.784, 1.769]]}}, "structure_relaxed_by_dft": {"cubic_cell_side_angstrom": 10.898, "positions_angstrom": {"Hf": [[9.605, 7.867, 4.044], [5.278, 10.799, 1.343], [2.429, 8.359, 7.329], [2.737, 2.274, 0.499], [0.459, 5.074, 10.703], [6.661, 5.198, 6.396], [1.337, 3.864, 3.189], [3.01, 4.859, 5.789], [1.798, 3.493, 8.491], [9.215, 4.845, 3.287], [1.004, 0.453, 9.278], [9.823, 2.598, 0.875], [6.93, 1.365, 6.083], [7.768, 10.715, 3.241], [4.52, 4.946, 9.538], [6.403, 2.783, 0.389]], "La": [[9.486, 10.082, 6.631], [8.126, 10.591, 10.086], [4.248, 5.571, 2.428], [5.562, 8.594, 4.727], [10.587, 6.212, 6.996], [4.461, 0.114, 8.55], [3.775, 1.008, 4.495], [8.973, 3.003, 8.341]], "O": [[1.186, 0.712, 4.459], [3.115, 9.54, 4.545], [2.332, 10.088, 8.439], [9.878, 10.117, 4.097], [0.335, 1.949, 8.067], [7.359, 6.957, 0.111], [0.974, 7.551, 8.521], [4.917, 5.287, 5.314], [0.937, 9.162, 6.1], [2.709, 1.808, 9.339], [7.991, 0.816, 7.809], [10.468, 3.228, 4.151], [8.356, 3.404, 2.058], [1.185, 3.941, 6.548], [0.752, 3.016, 10.702], [2.466, 2.982, 4.662], [0.108, 4.669, 8.733], [5.603, 10.437, 3.322], [5.728, 5.881, 8.169], [5.8, 3.817, 2.106], [2.259, 6.562, 6.42], [4.482, 9.423, 0.122], [1.745, 0.441, 0.254], [1.487, 9.989, 2.346], [10.272, 0.845, 10.635], [3.836, 1.202, 1.817], [10.751, 4.476, 1.814], [9.275, 4.564, 10.547], [3.8, 7.572, 8.908], [4.486, 3.186, 10.623], [9.292, 7.928, 5.967], [5.778, 7.357, 2.579], [10.389, 9.838, 8.944], [8.726, 6.636, 2.514], [0.644, 8.011, 3.473], [9.474, 7.152, 9.456], [10.22, 5.929, 4.6], [3.59, 4.188, 7.737], [8.182, 1.654, 4.248], [7.205, 9.686, 1.264], [7.795, 8.666, 3.478], [5.712, 2.357, 4.595], [2.484, 1.343, 6.719], [2.399, 4.868, 9.947], [4.417, 8.824, 6.866], [7.38, 10.396, 5.318], [2.921, 7.507, 1.744], [1.832, 8.644, 10.694], [2.344, 5.418, 3.896], [6.723, 1.391, 2.026], [6.655, 4.42, 10.05], [0.559, 1.879, 2.219], [7.54, 4.527, 4.431], [9.385, 0.758, 2.14], [10.175, 1.344, 5.85], [8.346, 5.344, 7.848], [7.063, 3.257, 6.906], [0.333, 6.878, 0.607], [6.608, 7.31, 6.369], [6.456, 9.139, 8.749], [8.207, 2.153, 10.491], [5.87, 0.867, 10.501], [2.628, 3.879, 1.704], [10.397, 9.283, 0.766], [4.491, 6.25, 0.142], [5.161, 0.673, 6.509]], "Ti": [[1.263, 8.172, 1.658], [5.604, 7.821, 7.914], [1.36, 9.669, 4.348], [10.868, 8.223, 9.907], [0.235, 0.0, 1.325], [3.548, 7.919, 10.763], [10.237, 1.349, 3.906], [6.855, 2.97, 3.36], [1.085, 2.058, 6.014], [8.086, 5.767, 9.796], [7.299, 7.765, 1.766]]}}, "run_times": ["melt and quench on the learned potential PET-MAD-S 1.6 (with VASP's single points, to correct its pressure), 6 runs (98 to 103 atoms): 8,636 to 11,924 s each on 4 vCPUs (AMD EPYC).", "r²SCAN+rVV10 relaxation in VASP, 6 runs (98 to 103 atoms): 312 to 4,009 s each on 16 vCPUs (AMD EPYC, Intel Xeon).", "r²SCAN response to a field in VASP, 4 runs (98 to 101 atoms): 1,166 to 2,893 s each on 16 vCPUs (AMD EPYC, Intel Xeon).", "r²SCAN+rVV10 force constants in VASP, 4 runs (98 to 101 atoms): 1,173 to 1,312 s each on 16 vCPUs (AMD EPYC, Intel Xeon).", "r²SCAN+rVV10 elastic constants in VASP, 6 runs (98 to 103 atoms): 1,326 to 4,467 s each on 16 vCPUs (AMD EPYC, Intel Xeon).", "HSE06 levels in VASP, 4 runs (98 to 101 atoms): 248 to 572 s each on 16 vCPUs (AMD EPYC, Intel Xeon).", "r²SCAN optical spectrum in VASP, 4 runs (98 to 101 atoms): 967 to 1,443 s each on 16 vCPUs (AMD EPYC, Intel Xeon)."]}